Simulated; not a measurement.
{"material": "amorphous Ti₄₄Sc₃₁Ta₂₅ oxide", "family": "amorphous high-κ oxides", "design": {"base": "Ti", "second": "Sc", "second_percent": 31, "third": "Ta", "third_percent": 25, "fourth": null, "fourth_percent": 0, "nitrogen": 0}, "nominal_atomic_percent": {"O": 66.33, "Sc": 10.44, "Ta": 8.42, "Ti": 14.81}, "method": "One cell of this glass, which learned potentials quenched from the melt and DFT then relaxed. One cell's values scatter about the glass's. Springs kept the hot anions from pairing. So fast a quench leaves more disorder than a real glass has, and the composition may really crystallise or unmix. VASP then calculated the cells in r²SCAN+rVV10 at one k-point, without spin. A cell counts as relaxed if no force is over 0.15 eV/Å. A learned potential proposes how the ions follow a strain or a field, and directions in which it slides are pinned. That can leave one cell's modulus a fifth too high. The moduli are Voigt's averages, an upper bound. Neighbours are counted within 1.32 times the cation's usual distance to its three nearest anions, and their means are over the cations. The mean bond length averages each kind of bond's median. The formation energy is from the elements' crystals and molecules, whose runs had their own cutoff and k-meshes, with no correction. The electrons' responses are plain r²SCAN's. The spectrum is of independent electrons on a finer mesh, with the empty bands raised by HSE06's shift. Tauc's line is fitted where α is 30,000 to 200,000 per cm, and no gap is given where it ends well below the cells' lowest transitions. The index is at 633 nm, from ε∞ in a finite field, with that spectrum's dispersion.", "check_against_measurements": {"summary": "Against measurements on dense films and bulk glasses of oxides and oxynitrides, this method's mean error, and its root-mean-square error in a change, were: density 1% low and 5% (45 cases); Young's modulus 18% low and 21% (29 cases); index 1% high and 3% (34 cases); dielectric constant κ 3% low and 37% (76 cases); Tauc gap 13% low and 23% (31 cases, and 1 with no value). Over amorphous materials of all sorts, they were 1% high and 2% for 50 bond lengths, and 1% high and 13% for 53 coordination numbers. No formation energy or thermal conductivity was compared.", "properties": {"density": {"bar": "met", "least_change_taken_as_resolved": "12%"}, "Young's modulus": {"bar": "missed, with an error in a change of 21% (23% among films), against a bar of 11% and 64% for predicting no change", "least_change_taken_as_resolved": "26%"}, "refractive index": {"bar": "missed, with an error in a change of 4.1% among films, against a bar of 3.5% and 19% for predicting no change", "least_change_taken_as_resolved": "7%"}, "dielectric constant κ": {"bar": "missed, with an error in a change of 37% (45% among films), against a bar of 15% and 90% for predicting no change", "least_change_taken_as_resolved": "57%"}, "Tauc gap": {"bar": "missed, with an error in a change of 23%, against a bar of 9% and 39% for predicting no change", "least_change_taken_as_resolved": "26%"}, "mean bond length": {"bar": "missed, with an error in a change of 2.7% among films, against a bar of 2% and 22% for predicting no change", "least_change_taken_as_resolved": "4%"}, "mean coordination number": {"bar": "missed, with an error in a change of 13% (15% among films), against a bar of 10% and 69% for predicting no change", "least_change_taken_as_resolved": "17%"}}}, "atoms_in_the_cell": {"O": 65, "Sc": 10, "Ta": 8, "Ti": 15}, "density_g_per_cm3": 5.138, "youngs_modulus_gpa": 121.397, "mean_coordination": 5.788, "mean_bond_length_angstrom": 2.003, "formation_energy_ev_per_atom": -3.365, "static_dielectric_constant": 20.847, "refractive_index": 2.22, "tauc_gap_ev": 4.126, "bulk_modulus_gpa": 105.291, "shear_modulus_gpa": 46.411, "electronic_dielectric_constant": 4.695, "hse06_gap_between_levels_at_gamma_ev": 4.051, "failures": [], "structure_from_the_learned_potential": {"cubic_cell_side_angstrom": 10.53, "positions_angstrom": {"O": [[3.745, 2.841, 0.39], [5.858, 6.516, 9.62], [4.439, 5.662, 1.491], [8.442, 9.564, 2.476], [0.362, 0.262, 8.574], [9.975, 2.28, 7.062], [4.733, 0.03, 0.781], [10.321, 0.729, 3.067], [3.229, 0.206, 4.412], [1.342, 0.276, 6.224], [2.505, 0.488, 10.115], [6.485, 6.85, 2.691], [4.605, 4.251, 8.487], [7.022, 3.34, 2.661], [1.88, 6.02, 4.586], [9.875, 8.562, 7.377], [5.17, 10.344, 5.989], [1.558, 4.187, 6.611], [8.312, 4.329, 9.548], [6.856, 0.691, 3.437], [2.891, 5.647, 9.933], [0.512, 5.551, 10.449], [0.981, 8.096, 9.705], [4.526, 1.983, 3.004], [6.899, 8.223, 0.735], [9.082, 4.519, 5.775], [0.777, 8.72, 3.817], [9.019, 9.734, 5.294], [6.19, 4.301, 0.402], [10.317, 10.215, 0.408], [6.671, 7.852, 5.127], [2.633, 8.594, 5.631], [10.242, 7.769, 1.747], [4.069, 7.169, 3.991], [7.101, 1.172, 0.401], [4.34, 4.706, 4.16], [9.537, 2.233, 10.214], [2.23, 4.199, 2.453], [5.762, 9.343, 9.088], [8.659, 2.268, 4.566], [1.442, 2.864, 8.814], [8.21, 5.963, 1.046], [6.71, 4.324, 7.154], [2.091, 9.958, 1.994], [8.136, 9.793, 9.064], [10.087, 5.325, 7.982], [4.978, 1.086, 8.791], [5.015, 9.541, 3.104], [1.061, 2.538, 4.746], [7.26, 7.109, 7.625], [1.315, 1.986, 1.246], [2.009, 6.985, 2.184], [10.359, 4.972, 3.809], [9.349, 3.442, 2.218], [5.688, 2.286, 5.384], [3.221, 9.421, 7.974], [8.913, 7.556, 9.694], [6.873, 4.891, 4.496], [8.867, 7.106, 3.72], [3.428, 8.197, 0.063], [4.824, 6.282, 6.383], [10.388, 7.036, 5.529], [3.264, 1.811, 6.854], [7.239, 1.963, 8.066], [2.125, 6.505, 7.334]], "Sc": [[0.663, 3.014, 2.852], [6.473, 10.106, 1.687], [0.532, 9.055, 5.833], [8.594, 3.582, 7.651], [5.303, 2.556, 7.442], [8.424, 7.741, 5.966], [7.981, 3.103, 0.722], [3.216, 1.22, 1.481], [1.497, 4.925, 8.559], [3.035, 8.878, 3.474]], "Ta": [[0.684, 1.574, 9.994], [3.893, 9.814, 9.738], [5.576, 3.342, 3.871], [8.679, 0.464, 3.97], [4.359, 4.413, 10.397], [1.19, 2.244, 6.55], [3.32, 10.471, 6.429], [10.053, 9.213, 9.141]], "Ti": [[8.54, 3.998, 3.886], [5.102, 0.427, 4.237], [1.971, 7.045, 0.257], [0.225, 5.225, 5.77], [8.397, 7.67, 2.082], [7.077, 8.091, 9.278], [3.046, 6.788, 5.904], [0.282, 6.909, 3.474], [3.132, 5.572, 2.941], [0.312, 9.733, 2.073], [6.76, 0.656, 9.205], [9.412, 5.755, 9.758], [5.807, 6.534, 4.417], [6.347, 6.182, 0.976], [5.884, 5.727, 7.774]]}}, "structure_relaxed_by_dft": {"cubic_cell_side_angstrom": 10.571, "positions_angstrom": {"O": [[3.769, 2.867, 0.371], [5.91, 6.551, 9.657], [4.435, 5.771, 1.467], [8.478, 9.618, 2.471], [0.394, 0.229, 8.572], [9.938, 2.28, 7.145], [4.742, 0.021, 0.778], [10.378, 0.727, 3.112], [3.226, 0.231, 4.395], [1.285, 0.363, 6.114], [2.531, 0.518, 10.143], [6.521, 6.929, 2.711], [4.686, 4.279, 8.545], [7.065, 3.268, 2.675], [1.955, 5.996, 4.583], [9.952, 8.536, 7.393], [5.133, 10.404, 6.01], [1.537, 4.23, 6.735], [8.327, 4.305, 9.664], [6.869, 0.653, 3.478], [2.87, 5.656, 9.978], [0.491, 5.564, 10.565], [0.972, 8.068, 9.714], [4.565, 1.979, 3.003], [6.911, 8.269, 0.738], [9.178, 4.531, 5.738], [0.802, 8.766, 3.825], [9.075, 9.705, 5.291], [6.19, 4.361, 0.48], [10.414, 10.224, 0.379], [6.752, 7.784, 5.196], [2.627, 8.648, 5.646], [10.285, 7.835, 1.749], [4.103, 7.209, 4.013], [7.102, 1.146, 0.394], [4.4, 4.734, 4.114], [9.557, 2.173, 10.286], [2.275, 4.204, 2.466], [5.791, 9.377, 9.105], [8.657, 2.23, 4.6], [1.376, 2.852, 8.815], [8.219, 6.011, 1.09], [6.772, 4.388, 7.172], [2.112, 9.995, 1.993], [8.183, 9.83, 9.073], [10.028, 5.353, 8.151], [5.005, 1.074, 8.824], [5.012, 9.578, 3.114], [0.872, 2.905, 4.886], [7.317, 7.137, 7.677], [1.318, 1.98, 1.253], [2.025, 7.034, 2.196], [10.394, 5.028, 3.635], [9.379, 3.353, 2.229], [5.672, 2.316, 5.435], [3.182, 9.526, 7.984], [8.94, 7.603, 9.774], [6.92, 4.882, 4.467], [8.923, 7.196, 3.736], [3.434, 8.257, 0.0], [4.845, 6.291, 6.401], [10.507, 6.958, 5.496], [3.221, 1.831, 6.909], [7.248, 2.01, 8.128], [2.207, 6.542, 7.41]], "Sc": [[0.673, 3.047, 2.853], [6.472, 10.131, 1.701], [0.537, 9.077, 5.845], [8.628, 3.672, 7.725], [5.322, 2.571, 7.496], [8.542, 7.648, 5.981], [7.979, 3.063, 0.736], [3.245, 1.244, 1.462], [1.412, 4.996, 8.627], [3.055, 8.906, 3.478]], "Ta": [[0.666, 1.528, 10.047], [3.929, 9.896, 9.728], [5.612, 3.338, 3.89], [8.714, 0.419, 3.989], [4.372, 4.46, 10.439], [1.125, 2.273, 6.692], [3.275, 10.551, 6.41], [10.099, 9.214, 9.164]], "Ti": [[8.571, 3.941, 3.877], [5.104, 0.43, 4.246], [2.015, 7.1, 0.256], [0.34, 5.032, 5.531], [8.431, 7.705, 2.074], [7.121, 8.126, 9.306], [3.065, 6.832, 5.954], [0.277, 6.96, 3.469], [3.148, 5.61, 2.952], [0.334, 9.781, 2.091], [6.807, 0.656, 9.227], [9.421, 5.764, 9.9], [5.841, 6.537, 4.421], [6.329, 6.252, 1.003], [5.921, 5.776, 7.802]]}}, "run_times": ["melt and quench on the learned potential PET-MAD-S 1.6 (with VASP's single points, to correct its pressure), 6 runs (98 to 104 atoms): 3,354 to 4,027 s each on 4 vCPUs (Intel Xeon).", "r²SCAN+rVV10 relaxation in VASP, 6 runs (98 to 104 atoms): 282 to 7,412 s each on 16 vCPUs (AMD EPYC, Intel Xeon).", "r²SCAN response to a field in VASP, 4 runs (98 to 104 atoms): 1,078 to 4,043 s each on 16 vCPUs (AMD EPYC, Intel Xeon).", "r²SCAN+rVV10 force constants in VASP, 4 runs (98 to 104 atoms): 746 to 2,977 s each on 16 vCPUs (AMD EPYC, Intel Xeon).", "r²SCAN+rVV10 elastic constants in VASP, 5 runs (98 to 104 atoms): 978 to 2,597 s each on 16 vCPUs (AMD EPYC, Intel Xeon).", "HSE06 levels in VASP, 4 runs (98 to 104 atoms): 201 to 314 s each on 16 vCPUs (AMD EPYC, Intel Xeon).", "r²SCAN optical spectrum in VASP, 4 runs (98 to 104 atoms): 953 to 1,501 s each on 16 vCPUs (AMD EPYC).", "r²SCAN+rVV10 elastic constants in VASP, with no result: 1,032 s on 16 vCPUs (Intel Xeon)."]}